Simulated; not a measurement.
{"title": "an adsorbed RuO₂ taking Cl from the terrace, and leaving as RuO₂Cl, on Ru(10-10) with 6 Cl on the cell's terrace", "sort": "a metal adatom's uptake of a ligand, and its desorption", "process": "chemical etching, by neutral molecules or atoms in a vacuum, with no ions, light or solvent", "equation": "*RuO₂ + *Cl → RuO₂Cl(g)", "notation": "A star marks an atom or group that is bound to the metal, and (g) one molecule in the gas. The adatom is written with every ligand that touches it, whether or not that also touches the terrace.", "surface": "Ru(10-10), with one Ru adatom as *RuO₂, and 6 further Cl on the terrace in each cell (6.5 per nm²). A learned potential relaxed 240 arrangements, and DFT 3 of the lowest that have just those ligands on the adatom, a further Cl near it and a whole terrace. The lowest that kept those ligands and the terrace in DFT is used, and another form may be lower.", "series": [{"series": "A metal's adatom takes a ligand from the terrace and desorbs (the element that it takes: Cl; the atoms of that element that it already has: 0; its other ligands, which are O atoms: 2; the atoms of that element on the cell's terrace: 6)", "what_changes": "the metal and its face", "here": "Ru on Ru(10-10)"}, {"series": "A metal's adatom takes a ligand from the terrace and desorbs (the metal and its face: Ru on Ru(10-10); the element that it takes: Cl; its other ligands, which are O atoms: 2; the atoms of that element on the cell's terrace: 6)", "what_changes": "the atoms of that element that it already has", "here": 0}, {"series": "A metal's adatom takes a ligand from the terrace and desorbs (the metal and its face: Ru on Ru(10-10); the element that it takes: Cl; the atoms of that element that it already has: 0; the atoms of that element on the cell's terrace: 6)", "what_changes": "its other ligands, which are O atoms", "here": 2}, {"series": "A metal's adatom takes a ligand from the terrace and desorbs (the metal and its face: Ru on Ru(10-10); the element that it takes: Cl; the atoms of that element that it already has: 0; its other ligands, which are O atoms: 2)", "what_changes": "the atoms of that element on the cell's terrace", "here": 6}], "method": {"slab": "The slab was cut from the bulk crystal, with 8 atomic layers. The lowest 4 are held at the bulk's places. For this record DFT relaxed all but the 32 held atoms of the slab's 73 (Ru₆₅O₂Cl₆), in a periodic cell of 10.79 by 10.07 Å at 122° (0.92 nm²) that is 25 Å high.", "dft": "Plane-wave PAW DFT, with a cutoff of 540 eV (around which the plane waves fade out), a 3×3 mesh of k-points centred on Γ, Gaussian smearing of 0.2 eV and a dipole correction. Each gas is one molecule in a box, at the same cutoff. Structures were converged on r²SCAN+rVV10's own forces, to 0.03 eV/Å unless a doubt says otherwise, by our optimiser, in which a learned potential only chooses the next point. Each energy is then a single point with a search for lower electronic states, magnetic ones included. The values in rev-vdW-DF2 and RPBE are such single points on r²SCAN+rVV10's structures, and not those methods' own minima or saddles. RPBE has no dispersion term, so can put a state that dispersion binds, as it does a large adsorbed molecule, far too high.", "search": "Paths were searched with the potential PET-MAD (PET-MAD-S 1.6, learned from r²SCAN without spin), with D3(BJ) added. From 8 choices of reacting atoms it relaxed 406 poses with the bonds half made, tried to climb from 57 of them to saddles, and drove the bonds from 40 other starts, and found 44 paths, repeats included. The choices were of these sorts: with Cl pulled along the terrace; with Cl pulled off the terrace. 4 of the lowest paths were then tried in DFT. The record gives the lowest, preferring those without side reactions. Each saddle has a negative curvature in DFT, and was followed down on both sides. A lower path, or another reaction altogether, may exist. Beside those counts, a second search from 66 new starts, with another learned potential, offered DFT one further path. A further search with the first potential set a terrace's Cl down all around the group, and pulled it in from 2 places where it came to rest. That gave no path, or none that looked clearly better, for DFT to follow. Lastly, a learned potential tried 13 hops, turns and uptakes, in search of a lower route, with any minima that the terrace's symmetry or an exchange of like atoms relates taken as one. That gave none.", "zero_point_terms": "They are harmonic, from the vibrations of 13 atoms at and around the reacting bonds, with all the others held."}, "known_errors": ["This sort of step hasn't been checked against measurements. In a related check of 14 measured bonds of H, O, Cl and I atoms to metals, r²SCAN+rVV10 overbound by a mean 12% (28% in the four with a halogen), where RPBE erred by 5%.", "In 25 such steps whose site and path were searched again, from other seeds and harder, the barrier moved by a mean 0.09 eV (16%). It fell by 0.1 to 0.2 eV in four, and rose by 0.1 to 0.5 eV in six. ", "Energies are electronic ones, extrapolated to no smearing, with no zero-point, thermal or entropy terms and no spin–orbit coupling. They hold for this slab and coverage, and the slab's size wasn't varied for this case.", "The adatom stands for one that a step edge, an ion or earlier etching has supplied, and the cost of making it isn't included. Real metals often etch through a thicker reacted layer, or as dimers and trimers, which weren't calculated."], "doubts": ["The leaving molecule has an open shell, for which semilocal DFT without spin–orbit coupling is less sure. That bears only on the energies to the gas.", "Some of these results are doubtful; see the notes after them."], "reacting_bonds": {"mechanism_searched": "The adatom binds one more Cl, which may also stay bound to the terrace. The path ends at the adsorbed RuO₂Cl, if that has a minimum, and the desorption is then given only as an energy.", "bonds_to_form": ["Ru65–Cl69"], "bonds_free_to_break_or_stay": ["Ru57–Cl69", "Ru52–Cl69"]}, "outcome": "One saddle was found on the path. The step's largest rise is from the surface before the step to the products apart. At the path's end the new ligand is clear of the terrace.", "values": [{"quantity": "barrier", "definition": "The energy of the saddle less that of the surface before the step.", "eV": {"r²SCAN+rVV10": 0.52, "rev-vdW-DF2": 0.44, "RPBE": 0.22}, "agreement": "The slab's 2 methods with dispersion span 0.08 eV, or 15% of r²SCAN+rVV10's value.", "zero_point_term_to_add_eV": {"r²SCAN+rVV10": -0.01}}, {"quantity": "reverse barrier", "definition": "The energy of the saddle less that of the path's end.", "eV": {"r²SCAN+rVV10": 0.19, "rev-vdW-DF2": 0.22, "RPBE": 0.41}, "agreement": "The slab's 2 methods with dispersion span 0.03 eV, or 16% of r²SCAN+rVV10's value.", "zero_point_term_to_add_eV": {"r²SCAN+rVV10": 0.0}}, {"quantity": "largest rise", "definition": "Each method's own largest rise from one state to a later one, between the reactants and the products, among the states that it calculated. In r²SCAN+rVV10 it's from the surface before the step to the products apart.", "eV": {"r²SCAN+rVV10": 5.74, "rev-vdW-DF2": 5.19, "RPBE": 3.0}, "agreement": "The slab's 2 methods with dispersion span 0.55 eV, or 10% of r²SCAN+rVV10's value.", "zero_point_term_to_add_eV": {"r²SCAN+rVV10": -0.05}}, {"quantity": "reaction energy", "definition": "The energy of the products apart less that of the surface before the step. It's negative where the step releases energy. The surface after is the lowest of 3 relaxed forms.", "eV": {"r²SCAN+rVV10": 5.74, "rev-vdW-DF2": 5.19, "RPBE": 2.81}, "agreement": "The slab's 2 methods with dispersion agree on the sign, and span 0.55 eV, or 10% of r²SCAN+rVV10's value. RPBE, without dispersion, has the same sign as r²SCAN+rVV10.", "zero_point_term_to_add_eV": {"r²SCAN+rVV10": -0.05}}, {"quantity": "reaction energy before anything leaves", "definition": "The energy of the path's end less that of the surface before the step. The path's end may not be the adsorbed product's lowest form.", "eV": {"r²SCAN+rVV10": 0.33, "rev-vdW-DF2": 0.22, "RPBE": -0.19}, "agreement": "The slab's 2 methods with dispersion agree on the sign, and span 0.11 eV, or 33% of r²SCAN+rVV10's value. RPBE, without dispersion, has the opposite sign to r²SCAN+rVV10.", "zero_point_term_to_add_eV": {"r²SCAN+rVV10": 0.0}}, {"quantity": "desorption energy of what leaves", "definition": "The energy of the products apart less that of the path's end. It includes the surface's relaxation afterwards, and no barrier to it was searched for. The path's end may not be the adsorbed product's lowest form.", "eV": {"r²SCAN+rVV10": 5.41, "rev-vdW-DF2": 4.97, "RPBE": 3.0}, "agreement": "The slab's 2 methods with dispersion agree on the sign, and span 0.44 eV, or 8% of r²SCAN+rVV10's value. RPBE, without dispersion, has the same sign as r²SCAN+rVV10.", "zero_point_term_to_add_eV": {"r²SCAN+rVV10": -0.05}}], "rate_constants": {"about": "log₁₀ of rates in s⁻¹ over one saddle at one site, by harmonic transition-state theory. Each takes its method's energies, and r²SCAN+rVV10's quantum vibrations of the atoms that the zero-point terms cover, with those under 50 cm⁻¹ raised to that. The spread is that of the methods with dispersion. It isn't the whole error, since tunnelling, other paths, anharmonic motion and the other atoms' entropy are left out. None is given where a barrier is too low for the theory, or from a molecule that the method binds by under 3kT. They haven't been checked against measurements, and aren't rates of growth or etching.", "tables": [{"of": "From the surface before the step over the saddle. The products lie above this saddle, so the whole step can be far slower.", "rates": [{"celsius": 25, "log10_per_second": {"r²SCAN+rVV10": 3.9, "rev-vdW-DF2": 5.2, "RPBE": 9.0}, "spread_in_decades": 1.3}, {"celsius": 250, "log10_per_second": {"r²SCAN+rVV10": 7.6, "rev-vdW-DF2": 8.4, "RPBE": 10.6}, "spread_in_decades": 0.8}, {"celsius": 600, "log10_per_second": {"r²SCAN+rVV10": 9.7, "rev-vdW-DF2": 10.1, "RPBE": 11.4}, "spread_in_decades": 0.4}]}, {"of": "Backwards from the path's end over the saddle.", "rates": [{"celsius": 25, "log10_per_second": {"r²SCAN+rVV10": 8.9, "rev-vdW-DF2": 8.3, "RPBE": 5.2}, "spread_in_decades": 0.6}, {"celsius": 250, "log10_per_second": {"r²SCAN+rVV10": 10.3, "rev-vdW-DF2": 10.0, "RPBE": 8.2}, "spread_in_decades": 0.3}, {"celsius": 600, "log10_per_second": {"r²SCAN+rVV10": 11.0, "rev-vdW-DF2": 10.8, "RPBE": 9.7}, "spread_in_decades": 0.2}]}]}, "notes": ["In the surface after the step the other adsorbed Cl atoms are in the lowest arrangement that was relaxed for this record, so the energies to the gas include their rearranging.", "A separate search found no form of the adsorbed product that lies more than 0.05 eV below the path's end in r²SCAN+rVV10.", "In rev-vdW-DF2 the atoms' moments differ much from r²SCAN+rVV10's in the surface before the step, the saddle, the path's end and the surface after the step.", "In RPBE the atoms' moments differ much from r²SCAN+rVV10's in the surface before the step, the saddle, the path's end and the surface after the step."], "states": {"about": "All of these are r²SCAN+rVV10's, unless a key names another method. An atom's number is its place in the cell, and a bonded neighbour is any atom within about 1.3 times the sum of the covalent radii, which at a saddle can be a mere contact. Energies count from the surface before the step, with any arriving gas far away. An imaginary wavenumber is from DFT's curvature along a direction that the optimiser's model gave, so its size is a lower limit. Atoms' moments are Hirshfeld's. Where a molecule has no bound empty level, its LUMO is a state of its box. A d band's centre is taken from 10 eV below the Fermi level to 5 eV above. The dipole is the whole cell's, and is positive where its positive end is on top.", "in_order": [{"state": "the surface before the step", "is": "a minimum", "energy_eV": 0.0, "lengths_Å": {"Ru65–Cl69": 3.67, "Ru57–Cl69": 2.43, "Ru52–Cl69": 2.53}, "bonded_neighbours_Å": {"Ru52": "Cl69 2.53, 10 Ru at 2.62 to 2.72", "Ru57": "Cl69 2.43, Cl71 2.43, 8 Ru at 2.60 to 2.73", "Ru65": "O67 1.99, O66 1.99, Ru62 2.50, Ru63 2.51, Ru55 2.54, Ru49 2.54", "Cl69": "Ru57 2.43, Ru63 2.50, Ru52 2.53"}, "bader_charges_e": {"Ru52": 0.14, "Ru57": 0.26, "Ru65": 0.62, "Cl69": -0.45}, "moments_muB": {"cell": 0.57, "Ru52": 0.0, "Ru57": -0.02, "Ru65": 0.04, "Cl69": 0.0}, "work_function_eV": 4.9, "d_band_centres_from_the_fermi_level_eV": {"Ru52": -2.1, "Ru57": -1.99, "Ru65": -1.51}, "cell's_moment_by_method_muB": {"r²SCAN+rVV10": 0.6, "rev-vdW-DF2": 0.0, "RPBE": 0.0}, "dipole_e_Å": -0.02}, {"state": "the path's start", "is": "a minimum", "energy_eV": 0.0, "lengths_Å": {"Ru65–Cl69": 3.67, "Ru57–Cl69": 2.43, "Ru52–Cl69": 2.53}}, {"state": "the saddle", "is": "a saddle", "energy_eV": 0.52, "lengths_Å": {"Ru65–Cl69": 2.36, "Ru57–Cl69": 3.21, "Ru52–Cl69": 4.49}, "angles_deg": {"Ru57–Cl69–Ru65": 78, "Ru52–Cl69–Ru65": 83}, "imaginary_wavenumber_per_cm": 82, "bonded_neighbours_Å": {"Ru52": "10 Ru at 2.55 to 2.71", "Ru57": "Cl71 2.48, 8 Ru at 2.55 to 2.77", "Ru65": "O67 2.00, O66 2.06, Cl69 2.36, Ru63 2.51, Ru49 2.52, Ru62 2.55, Ru55 2.60", "Cl69": "Ru65 2.36"}, "bader_charges_e": {"Ru52": 0.03, "Ru57": 0.19, "Ru65": 0.77, "Cl69": -0.51}, "moments_muB": {"cell": 0.28, "Ru52": 0.02, "Ru57": -0.19, "Ru65": 0.05, "Cl69": 0.0}, "work_function_eV": 5.5, "dipole_e_Å": -0.32, "other_bonds_since_the_reactants": "Ru63–Cl69 parted"}, {"state": "the path's end", "is": "a minimum", "energy_eV": 0.33, "lengths_Å": {"Ru65–Cl69": 2.26, "Ru57–Cl69": 4.73, "Ru52–Cl69": 6.01}, "bonded_neighbours_Å": {"Ru52": "10 Ru at 2.53 to 2.72", "Ru57": "Cl71 2.42, 8 Ru at 2.53 to 2.75", "Ru65": "O66 2.05, O67 2.06, Cl69 2.26, Ru63 2.49, Ru49 2.54, Ru62 2.54, Ru55 2.62", "Cl69": "Ru65 2.26"}, "bader_charges_e": {"Ru52": 0.03, "Ru57": 0.15, "Ru65": 0.78, "Cl69": -0.46}, "moments_muB": {"cell": 0.18, "Ru52": 0.02, "Ru57": -0.17, "Ru65": 0.02, "Cl69": 0.0}, "work_function_eV": 5.83, "dipole_e_Å": -0.49, "other_bonds_since_the_reactants": "Ru63–Cl69 parted"}, {"state": "the surface after the step", "is": "a minimum", "bonded_neighbours_Å": {"Ru52": "Cl71 2.53, 10 Ru at 2.61 to 2.70", "Ru57": "Cl73 2.43, Cl71 2.46, 8 Ru at 2.61 to 2.75"}, "bader_charges_e": {"Ru52": 0.12, "Ru57": 0.23}, "moments_muB": {"cell": 0.0, "Ru52": 0.03, "Ru57": -0.12}, "work_function_eV": 5.16, "cell's_moment_by_method_muB": {"r²SCAN+rVV10": 0.0, "rev-vdW-DF2": 0.0, "RPBE": 0.0}, "dipole_e_Å": -0.14}, {"state": "the leaving gas", "is": "a molecule of RuO₂Cl", "lengths_Å": {"Ru65–Cl69": 2.19}, "bonded_neighbours_Å": {"Ru65": "O67 1.66, O66 1.66, Cl69 2.19", "Cl69": "Ru65 2.19"}, "bader_charges_e": {"Ru65": 1.65, "Cl69": -0.39}, "moments_muB": {"molecule": 1.0, "Ru65": 0.69, "Cl69": 0.18}, "homo_lumo_gap_eV": {"r²SCAN+rVV10": 1.36}}]}, "structures": {"about": "Positions in Å of the reacting groups and the atoms that hold them, with the vacuum along +z. The minima and saddles are r²SCAN+rVV10's. The slab is periodic in its plane, so two bonded atoms may be printed a cell apart.", "the path's start": "Ru49 4.02 5.32 12.95; Ru52 4.04 9.54 13.00; Ru55 1.38 5.31 12.95; Ru57 5.37 7.42 13.75; Ru61 0.04 7.37 13.83; Ru62 2.72 3.20 13.76; Ru63 2.68 7.43 13.76; Ru64 5.35 3.26 13.83; Ru65 2.70 5.31 15.11; O66 1.47 6.87 15.28; O67 3.93 3.76 15.28; Cl69 4.10 8.70 15.38", "the saddle": "Ru49 4.02 5.33 12.95; Ru52 4.03 9.51 12.96; Ru55 1.38 5.30 12.97; Ru57 5.35 7.47 13.74; Ru61 0.04 7.38 13.81; Ru62 2.69 3.25 13.81; Ru63 2.70 7.48 13.73; Ru64 5.36 3.26 13.84; Ru65 2.79 5.41 15.15; O66 1.45 6.98 15.20; O67 3.95 3.78 15.28; Cl69 3.97 6.86 16.58", "the path's end": "Ru49 4.02 5.33 12.96; Ru52 4.03 9.51 12.96; Ru55 1.38 5.30 12.97; Ru57 5.34 7.48 13.71; Ru61 0.08 7.39 13.82; Ru62 2.68 3.25 13.82; Ru63 2.71 7.44 13.74; Ru64 5.38 3.26 13.84; Ru65 2.79 5.40 15.18; O66 1.54 7.04 15.25; O67 3.99 3.73 15.24; Cl69 3.07 5.60 17.42"}, "notes_on_the_results": {"doubts": ["In r²SCAN+rVV10 this slab is slightly lower with weak magnetic moments, which are probably an artefact of the functional.", "The program warned of the electronic state or energy of the surface after the step (unconfirmed state)."]}, "run_times": ["search for an adatom's site with the learned potential PET-MAD and D3(BJ), 2 runs (73 atoms): 557 to 633 s each on 16 vCPUs (AMD EPYC, Intel Xeon).", "r²SCAN+rVV10 relaxation, with the learned potential PET-MAD choosing the steps, 13 runs (69 to 73 atoms): 155 to 3,925 s each on 16 vCPUs (AMD EPYC, AMD EPYC 9755, Intel Xeon, Intel Xeon 6975P-C, Intel Xeon Platinum 8259CL).", "r²SCAN+rVV10 single point, with a search for lower electronic states, 16 runs (69 to 73 atoms): 1,257 to 4,160 s each on 16 vCPUs (AMD EPYC, AMD EPYC 9755, Intel Xeon, Intel Xeon 6975P-C).", "r²SCAN+rVV10 relaxations of a molecule in the DFT code, from several shapes and spins (4 atoms): 1,563 s on 8 vCPUs (Intel Xeon).", "starts for a second search with the learned potential PET-MAD and D3(BJ), 2 runs (73 atoms): 179 to 181 s each on 8 vCPUs (Intel Xeon).", "searches for saddles and their ends with a learned potential, and not DFT, 6 runs (73 atoms): 1 to 12 s each on one shared H100.", "single points on a second search's paths with the learned potential PET-MAD and D3(BJ), 2 runs (73 atoms): 33 to 38 s each on 4 vCPUs (Intel Xeon).", "search for the step's paths with the learned potential PET-MAD and D3(BJ), 2 runs (73 atoms): 725 to 1,921 s each on 16 vCPUs (AMD EPYC, Intel Xeon).", "r²SCAN+rVV10 search for saddles and their ends in the DFT code, with the learned potential PET-MAD choosing the steps (73 atoms): 7,298 s on 16 vCPUs (Intel Xeon).", "relaxations with the learned potential PET-MAD and D3(BJ) (69 atoms): 382 s on 8 vCPUs (AMD EPYC).", "r²SCAN+rVV10 relaxation of a molecule in the DFT code, with the learned potential PET-MAD choosing the steps, 2 runs (4 atoms): 75 to 101 s each on 8 vCPUs (AMD EPYC, AMD EPYC 9755).", "r²SCAN+rVV10 single point of a molecule in the DFT code, with a search for lower electronic states, 2 runs (4 atoms): 43 to 51 s each on 8 vCPUs (AMD EPYC, AMD EPYC 9755).", "rev-vdW-DF2 single point of a molecule in the DFT code, with a search for lower electronic states (4 atoms): 40 s on 8 vCPUs (AMD EPYC 9755).", "RPBE single point of a molecule in the DFT code, with a search for lower electronic states (4 atoms): 17 s on 8 vCPUs (AMD EPYC 9755).", "rev-vdW-DF2 single point, with a search for lower electronic states, 2 runs (73 atoms): 337 to 537 s each on 16 vCPUs (AMD EPYC, AMD EPYC 9755).", "RPBE single point, with a search for lower electronic states, 2 runs (73 atoms): 282 to 552 s each on 16 vCPUs (AMD EPYC, Intel Xeon 6975P-C).", "rev-vdW-DF2 single points on 3 structures in the DFT code, with a search for lower electronic states (73 atoms): 1,497 s on 16 vCPUs (AMD EPYC 9755).", "RPBE single points on 3 structures in the DFT code, with a search for lower electronic states (73 atoms): 1,669 s on 16 vCPUs (AMD EPYC 9755).", "r²SCAN+rVV10 force constants by finite differences in the DFT code, 4 runs (69 to 73 atoms): 4,173 to 8,435 s each on 16 vCPUs (AMD EPYC, AMD EPYC 9755, Intel Xeon 6975P-C).", "r²SCAN+rVV10 force constants by finite differences in the DFT code (4 atoms): 321 s on 8 vCPUs (AMD EPYC 9755).", "search for paths from an adatom's other sides with the learned potential PET-MAD and D3(BJ) (73 atoms): 502 s on 16 vCPUs (Intel Xeon).", "relaxations with a learned potential, and not DFT (73 atoms): 1 s on one shared H100."]}